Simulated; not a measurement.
{"formula": "Rb3Tl3HgF8", "space_group": "R-3m", "property": "relaxed structure and formation energy", "method": {"name": "r²SCAN", "program": "our DFT code", "known_error": "On oxides and halides in our tests, it missed measured formation enthalpies by 0.07 eV per atom and volumes by 1% on average. Its competing phases and elements may have used any of our builds. Put on one zero, their energies agreed within 0.13 meV per atom in nine of ten, but about one magnetic run in fifty ended in another state."}, "notes": ["A learned potential took the relaxation's first steps, and DFT finished it. No distortion of lower symmetry was looked for, except any that an order of spins or orbitals brings, so the crystal may be unstable against one.", "The values with spin–orbit coupling rest on a further run, with no atom moved. All the others leave it out. In our tests on six compounds, our DFT code and VASP differed by 0.01 eV per atom on average in the coupling's effect on the formation energy.", "The hull is built from a list of measured and predicted phases of these elements, in the same method. Most of those were relaxed by a learned potential and then loosely by DFT, which in a few left the potential's cell as it was.", "Without spin–orbit coupling, which lowers free atoms of Tl, Pb, Bi and Po, the cohesive energy is too high.", "A label such as F1 counts that element's sites, in the structure's order.", "The formation energy is relative to bcc Rb, hcp Tl, solid Hg and F₂ molecules.", "Our list of phases has no other structure of this formula, so none was compared.", "Without spin–orbit coupling, the gap in r²SCAN of a halide of Tl or Pb is typically about 10% too narrow."], "structure": {"cell": {"a": 7.855, "c": 19.058}, "sites": [["Rb", "9d", 0.5, 0, 0.5], ["Tl", "9e", 0.5, 0, 0], ["Hg", "3b", 0, 0, 0.5], ["F", "6c", 0, 0, 0.2499], ["F", "18h", 0.1399, 0.8601, 0.571]], "relaxed_in": "r²SCAN", "before_relaxation": {"source": "a calculated one from the Alexandria database", "space_group": "R-3m", "cell": {"a": 7.979, "c": 19.436}, "sites": [["Rb", "9d", 0.5, 0, 0.5], ["Tl", "9e", 0.5, 0, 0], ["Hg", "3b", 0, 0, 0.5], ["F", "6c", 0, 0, 0.2499], ["F", "18h", 0.1404, 0.8596, 0.5711]]}}, "values": {"formation_energy_eV_per_atom": -2.212, "energy_above_hull_meV_per_atom": 59, "cohesive_energy_eV_per_atom": 3.28, "band_gap_eV": 3.25, "gap_is_direct": false, "least_direct_gap_eV": 3.3, "density_g_per_cm3": 5.98, "volume_Å3_per_atom": 22.63, "magnetic_order": "none", "formation_energy_with_spin_orbit_eV_per_atom": -2.17, "band_gap_with_spin_orbit_eV": 3.2, "least_direct_gap_with_spin_orbit_eV": 3.25, "dimensions_of_bonding": 3, "is_polar": false, "nearest_neighbours_Å": {"Hg–F": 2.33, "Rb–F": 2.77, "Tl–F": 2.77}, "neighbours": {"Rb": "6 F (2 at 2.77 and 4 at 2.82 Å) [RbF₆ octahedron, angles 72 to 108°]", "Tl": "6 F (2 at 2.77 and 4 at 2.79 Å) [TlF₆ octahedron, angles 72 to 108°]", "Hg": "6 F at 2.33 Å [HgF₆ octahedron]", "F1": "3 Rb at 2.77 Å and 3 Tl at 2.77 Å", "F2": "1 Hg at 2.33 Å, 2 Tl at 2.79 Å and 2 Rb at 2.82 Å"}, "shortest_distances_of_other_pairs_Å": {"Rb–Tl": 3.9, "Tl–Hg": 3.9, "Rb–Rb": 3.93, "Rb–Hg": 3.93, "Tl–Tl": 3.93}, "lowest_mixture_of_other_formulas": [{"formula": "Rb3TlF6", "space_group": "P2_1/c", "share_of_atoms": 0.667, "formation_energy_eV_per_atom": -2.653, "structure_is_by_analogy": true}, {"formula": "TlF", "space_group": "Pbcm", "share_of_atoms": 0.267, "formation_energy_eV_per_atom": -1.882, "structure_is_from": "the Materials Project"}, {"formula": "Hg", "share_of_atoms": 0.067}], "energy_above_that_mixture_meV_per_atom": 59}, "notes_on_the_results": {"notes": ["Through its 6 F, Tl shares edges with 4 Tl and 2 Hg. Through its 6 F, Hg shares edges with 6 Tl. That count leaves out Rb.", "No moments survive from a start with parallel spins.", "The band gap is indirect, from the zone-boundary point k = (0.5, 0, 0.5) to the zone-boundary point k = (0, 0, 1.5). The least direct gap lies at the zone-boundary point k = (0, 0, 1.5). Here k is in the reciprocal axes of the conventional cell."]}, "run_times": {"relaxation_and_ground_state": ["The learned potential PET-MAD, first guess at the structure, which DFT may not use (15 atoms): 10 s on 4 vCPUs (AMD EPYC).", "Our DFT code, r²SCAN single point, 3 runs (15 atoms): from 9 s (16 k-points) to 17 s (5×5×5 k-mesh) on 4 vCPUs (Intel Xeon), summing to 38 s.", "Our DFT code, r²SCAN relaxation (15 atoms, 3×3×3 k-mesh, 4 steps): 13 s on 4 vCPUs (Intel Xeon).", "Our DFT code, r²SCAN single point with band energies, 2 runs (15 atoms, 3×3×3 k-mesh): 15 s (bands at 19 k-points) and 22 s (bands at 41 k-points) on 4 vCPUs (Intel Xeon).", "Our DFT code, r²SCAN+SOC single point with band energies (15 atoms, 16 k-points, bands at 9 k-points): 7 s on 16 vCPUs (Intel Xeon).", "Together these used 8.4 vCPU-minutes."]}}